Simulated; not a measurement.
{"formula": "K3PmCl6", "space_group": "P2_1/c", "property": "band gap", "method": {"name": "HSE06, without phonons or spin–orbit coupling", "program": "our DFT code"}, "notes": ["Real 4f levels can lie within the gap, and absorb light below it.", "The remaining notes are on the crystal's structure and ground state.", "Pm is calculated as trivalent, with its 4f electrons held in the core, so their moment and levels are left out. Its PAW file is pslibrary's, regenerated with an added f projector that was set by agreement with VASP."], "caution": "The crystal's structure or ground state is in some doubt; see the notes after the results.", "structure": {"cell": {"a": 7.314, "b": 7.977, "c": 12.566, "beta": 122.83}, "sites": [["K", "2a", 0, 0, 0], ["K", "4e", 0.2081, 0.0841, 0.742], ["Pm", "2d", 0.5, 0, 0.5], ["Cl", "4e", 0.1398, 0.175, 0.4423], ["Cl", "4e", 0.257, 0.714, 0.4208], ["Cl", "4e", 0.4048, 0.0624, 0.2628]], "relaxed_in": "r²SCAN+rVV10", "starting_structure": "a calculated one from the Open Quantum Materials Database"}, "values": {"band_gap_eV": 6.7, "gap_type": "direct", "valence_top_at": "Γ", "conduction_bottom_at": "Γ", "least_direct_gap_eV": 6.7}, "ground_state": {"method": "r²SCAN+rVV10", "program": "our DFT code", "energy_above_hull_meV_per_atom": 41, "band_gap_eV": 5.79, "magnetic_order_without_4f_moments": "none"}, "notes_on_the_results": {"notes": ["The remaining notes are on the crystal's structure and ground state.", "Learned potentials relaxed some other structures of this formula and put them higher, and DFT didn't calculate them, so one may still be lower."], "on_the_method": {"known_error": "In our tests on 19 halides to which it gave over 6 eV, HSE06 was 2 eV narrower than the measured gap on average."}}, "run_times": {"this_property": ["Our DFT code, HSE06 single point with band energies (20 atoms, 12 k-points, bands at 9 k-points): 3.2 min on 16 vCPUs (AMD EPYC)."]}}